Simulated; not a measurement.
{"formula": "Mg3ZnO4", "space_group": "Pmmm", "property": "point defect", "of": {"defect": "interstitial Zn"}, "method": {"name": "r²SCAN supercell at one k-point, searched from several starting structures in PBEsol, corrected for its size, and set against HSE06's band edges", "program": "VASP 6.6.1, with our DFT code for the band edges and the permittivity, and pydefect 0.10.1 for the correction"}, "notes": ["Charges from +2 to 0 were calculated, in a supercell of 96 atoms whose images lie 10.3 Å apart. There, at one mean-value k-point, away from Γ, VASP relaxed seven defect structures with PBEsol, and then, with r²SCAN, the best at each charge that the defect held. A relaxation stops, often at its first step in the second functional, once it is predicted to gain under 4 meV more in the first or 8 meV in the second, and that gain is counted. One that runs out of steps may have up to 50 meV left. The size correction (after Kumagai and Oba) uses a static permittivity of 11.9 to 13.0 by axis.", "The remaining notes are on the crystal's structure and ground state.", "The gap in r²SCAN is typically 20 to 30% too narrow, by our tests."], "caution": "Some of these results are doubtful; see the notes after them.", "values": {"host_band_gap_eV": 4.88, "stable_charges": [2, 1, 0], "further_charges_may_be_stable": true, "transition_levels": [{"charges": "+2/+1", "above_valence_band_eV": 4.01, "below_conduction_band_eV": 0.87}, {"charges": "+1/0", "above_valence_band_eV": 4.3, "below_conduction_band_eV": 0.58}], "formation_energy_with_fermi_level_at_valence_band_top_eV": {"+2": -0.1, "+1": 3.9, "0": 8.2}, "formation_energy_with_fermi_level_in_mid_gap_eV": 4.77, "growth_for_these_energies": {"favours_the_defect": "most", "chemical_potentials_from_elements_at_0_K_eV": {"Zn": 0.0}, "in_equilibrium_with": ["the phases into which the crystal would decompose, in its place", "elemental Zn"]}, "opposite_growth": {"chemical_potentials_from_elements_at_0_K_eV": {"Zn": -2.17}, "in_equilibrium_with": ["the phases into which the crystal would decompose, in its place", "O₂ gas at 1000 K and 1 bar", "solid ZnO from the Materials Project"], "adds_to_formation_energy_eV": 2.17}, "unpaired_electrons": {"+2": 0, "+1": 1, "0": 0}, "capture_of_a_carrier": {"charge_before": 1, "captures": "hole", "zero_phonon_line_eV": 4.01, "relaxation_energy_eV": 1.18, "mean_phonon_energy_meV": 67, "huang_rhys_factor": 17.7, "classical_barrier_to_nonradiative_capture_eV": 1.69, "emission_peak_if_radiative_eV": 2.83, "emission_width_at_300_K_eV": 0.71}}, "structure": {"cell": {"a": 2.988, "b": 4.219, "c": 5.968}, "sites": [["Mg", "1a", 0, 0, 0], ["Mg", "2t", 0.5, 0.5, 0.2501], ["Zn", "1c", 0, 0, 0.5], ["O", "1e", 0, 0.5, 0], ["O", "1g", 0, 0.5, 0.5], ["O", "2s", 0.5, 0, 0.2447]], "relaxed_in": "r²SCAN", "starting_structure": "a calculated one from the Alexandria database"}, "ground_state": {"method": "r²SCAN", "program": "our DFT code", "energy_above_hull_meV_per_atom": 23, "magnetic_order": "none"}, "notes_on_the_results": {"notes": ["Aligned by the mean electrostatic potential, HSE06's valence-band top lies 0.97 eV below r²SCAN's, and its conduction-band bottom 0.17 eV above r²SCAN's, whose gap is 3.74 eV with the supercell's settings. Unless it is said below, a deep level stays put while those edges move, so its depth changes by that edge's shift.", "At a charge of +2, it has 4 O at 1.81 to 2.17 Å, and 2 Zn atoms have moved 0.6 to 0.8 Å away from it. At a charge of +1, with one unpaired electron and 44% of the atoms' spin on two Zn, it has 3 O at 1.88 to 2.01 Å and 1 Zn at 2.15 Å, and one Zn atom has moved 0.9 Å away from it. At a charge of 0, it has 3 O at 1.93 to 2.02 Å and 1 Zn at 2.07 Å, and one Zn atom has moved 1.0 Å away from it.", "These energies put the crystal 23 meV per atom above its competing phases of other formulas, which is within the functional's error, so it is taken as level with them, which narrows the chemical potentials' range or fixes them.", "At a charge of +1 the defect can capture a hole from the valence-band top, which frees 4.01 eV. The atoms then move, by 4.4 amu^½ Å in mass-weighted distance, and give 1.18 eV to phonons, so the emission peaks at 2.83 eV. Of that relaxation, 0.41 eV is the correction for the cell's size, mostly for the ions' polarisation beyond it. The motion and its forces are only those within the cell. By the forces that set off that motion, the phonons' mean energy is 67 meV, and so the Huang–Rhys factor is 18. That makes the band 0.66 eV wide at half its height in the cold, and 0.71 eV at 300 K. The two states' parabolas cross 1.7 eV up, which is the classical barrier to capture without light. Any error in HSE06's gap passes into these energies. Stiff modes rule the phonons' mean energy, so the Huang–Rhys factor is a lower bound. The hole is taken from its band's edge, though by this method it first traps itself in this crystal, by 0.35 eV, which would lower the zero-phonon line by as much. In our tests in GaN, this method's emission peaks were 0.15 to 0.9 eV too low.", "No run was made at a negative charge, since the search stops where PBEsol shows no level of the defect's own for more electrons, so such a state isn't ruled out.", "O₂ is taken as no richer than at 1000 K and 1 bar, and all else is at 0 K. With the Fermi level less than 0.05 eV above the valence-band top its energy is below zero, so it would form until it had pushed the Fermi level back.", "Each charge's spin was chosen at a k-point that splits degenerate levels, and in PBEsol unless another came close there, so a higher one may be the true one. Only its likeliest places were calculated, so a lower one may have been missed. Only the nearest neighbours are listed, so longer bonds may be left out. HSE06 often makes so wide a gap too narrow, by a few tenths of an eV or, in the widest, by over 2 eV, so levels may lie further from one edge or both than is given, and one just inside the true gap may be missed. The edges' error also passes into the formation energies of charged states, and of those with a shallow or localised carrier.", "Another form of this crystal is 1 meV per atom lower, so this one may be unstable to a distortion that this supercell can't hold."], "on_the_method": {"known_error": "This sort of defect wasn't checked systematically, but donors' levels deeper than 0.1 eV were 0.4 eV from measured ones on average, and anion vacancies' 0.6 eV; formation energies were 0.5 eV off for Schottky and Frenkel pairs, nearly all in halides, and a like calculation of neutral oxygen vacancies was 0.8 eV off."}}, "run_times": {"this_property": ["Our DFT code, r²SCAN single point (8 atoms, 120 k-points): 6 s on 4 vCPUs (AMD EPYC).", "Our DFT code, HSE06 single point with band energies (8 atoms, 108 k-points, bands at 4 k-points): 30 s on 16 vCPUs (AMD EPYC).", "Our DFT code, r²SCAN single point with band energies (8 atoms, 256 k-points, bands at 4 k-points): 6 s on 4 vCPUs (AMD EPYC).", "Our DFT code, r²SCAN DFPT Γ-point phonons, permittivity and Born charges with their ground state (8 atoms, 120 k-points, further k-points of its own for the field's response): 13 s on 16 vCPUs (AMD EPYC).", "pydefect, finite-size charge corrections, 9 runs: 2 to 3 s each on 4 vCPUs, summing to 19 s.", "Its runs, timed or not, include those on the perfect crystal, and any on an element, but not those behind its hull of competing phases."]}}